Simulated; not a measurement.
{"formula": "KIn3S5", "space_group": "C2/m", "property": "band gap", "method": {"name": "HSE06, without phonons or spin–orbit coupling, but for the values that name the coupling", "program": "dft", "known_error": "In our tests on 150 semiconductors to which it gave 1 to 4 eV, HSE06 missed the measured gap by 0.3 eV on average, and was up to about 1 eV too narrow in ionic ones."}, "notes": ["HSE06's band edges were sought on its k-mesh, at points where the ground state's bands lie at or near their edges, and where its own levels pointed to a narrower gap. So a place that symmetry doesn't fix is usually taken from those bands, and is only rough.", "Coordinates of k are in the reciprocal axes of the conventional cell."], "structure": {"cell": {"a": 20.631, "b": 3.86, "c": 12.977, "beta": 122.62}, "sites": [["K", "4i", 0.2449, 0, 0.3104], ["In", "2a", 0, 0, 0], ["In", "2c", 0, 0, 0.5], ["In", "4i", 0.3362, 0, 0.0966], ["In", "4i", 0.4538, 0, 0.6971], ["S", "4i", 0.0709, 0, 0.8881], ["S", "4i", 0.1163, 0, 0.4528], ["S", "4i", 0.2365, 0, 0.8689], ["S", "4i", 0.4107, 0, 0.8416], ["S", "4i", 0.4373, 0, 0.3438]], "relaxed_in": "r²SCAN", "starting_structure": "a calculated one from the Open Quantum Materials Database"}, "values": {"band_gap_eV": 2.43, "gap_type": "indirect", "valence_top_at": "near k = (0.08, 0.23, 0.03)", "conduction_bottom_at": "Γ", "least_direct_gap_eV": 2.52, "least_direct_gap_at": "Γ", "band_gap_with_spin_orbit_eV": 2.43}, "ground_state": {"method": "r²SCAN", "program": "dft", "energy_above_hull_meV_per_atom": 0, "band_gap_eV": 2.01, "magnetic_order": "none"}, "notes_on_the_results": {"notes": ["Spin–orbit coupling doesn't change the gap in r²SCAN on this structure, and so is taken not to change HSE06's."]}, "run_times": {"this_property": ["HSE06 single point with band energies (18 atoms, 24 k-points, bands at 2 k-points): 38 s on 16 vCPUs (Intel Xeon).", "r²SCAN+SOC single point with band energies (18 atoms, 24 k-points, with a search for the band edges over many further k-points): 37 s on 16 vCPUs (Intel Xeon).", "Together these used 20 vCPU-minutes.", "Of these, the runs added for a study of the band edges with spin–orbit coupling (methods run: r²SCAN+SOC) used 9.9 vCPU-minutes.", "A calculation may also rest on runs that weren't added for it."]}}